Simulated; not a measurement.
{"formula": "Y2Sc4Ga3N3", "space_group": "C2/c", "property": "relaxed structure and formation energy", "method": {"name": "r²SCAN", "program": "dft", "known_error": "On compounds other than oxides and halides in our tests, it missed measured formation enthalpies by 0.06 eV per atom and volumes by 1.6% on average. Its competing phases and elements may have used any of our builds. Put on one zero, their energies agreed within 0.13 meV per atom in nine of ten, but about one magnetic run in fifty ended in another state."}, "notes": ["The hull is built from a list of measured and predicted phases of these elements, in the same method. Most of those were relaxed by a learned potential and then loosely by DFT, which in a few left the potential's cell as it was.", "In our tests the cohesive energies of 22 transition metals missed by 0.4 eV per atom on average, and a compound carries its elements' errors in proportion.", "The states at the Fermi level are averaged over about 0.1 eV.", "A label such as Sc1 counts that element's sites, in the structure's order.", "Our list of phases has no other structure of this formula, so none was compared."], "values": {"formation_energy_eV_per_atom": -1.367, "energy_above_hull_meV_per_atom": 98, "cohesive_energy_eV_per_atom": 5.3, "band_gap_eV": 0.0, "states_at_fermi_level_per_eV_per_atom": 0.21, "unenhanced_sommerfeld_coefficient_mJ_per_K2_per_mol_of_atoms": 0.48, "density_g_per_cm3": 5.14, "volume_Å3_per_atom": 16.39, "magnetic_order": "none", "dimensions_of_bonding": 3, "is_polar": false, "nearest_neighbours_Å": {"Sc–N": 2.19, "Y–N": 2.48, "Ga–Ga": 2.85}, "neighbours": {"Y": "3 N at 2.48 Å, 8 Sc at 3.26 to 3.33 Å, 6 Ga at 3.27 to 3.61 Å and 1 Y at 3.69 Å", "Sc1 and Sc2": "3 N at 2.19 to 2.23 Å, 3 Ga at 2.88 to 2.90 Å, 5 Sc at 2.99 to 3.30 Å and 4 Y at 3.26 to 3.33 Å", "Ga1 and Ga2": "4 Ga at 2.85 Å, 4 Sc at 2.88 to 2.90 Å and 4 Y at 3.27 to 3.61 Å", "N1 and N2": "4 Sc at 2.19 to 2.23 Å and 2 Y at 2.48 Å [NSc₄Y₂ octahedron, angles 85 to 96°]"}, "lowest_mixture_of_other_formulas": [{"formula": "ScN", "space_group": "Fm-3m", "share_of_atoms": 0.417, "formation_energy_eV_per_atom": -2.18, "structure_is_from": "the Materials Project"}, {"formula": "YGa", "space_group": "Cmcm", "share_of_atoms": 0.25, "formation_energy_eV_per_atom": -0.764, "structure_is_from": "the Materials Project"}, {"formula": "Sc3GaN", "space_group": "Pm-3m", "share_of_atoms": 0.208, "formation_energy_eV_per_atom": -1.288, "structure_is_by_analogy": true}, {"formula": "YGa2", "space_group": "P6/mmm", "share_of_atoms": 0.125, "formation_energy_eV_per_atom": -0.773, "structure_is_from": "the Materials Project"}], "energy_above_that_mixture_meV_per_atom": 98}, "structure": {"cell": {"a": 9.814, "b": 5.67, "c": 14.526, "beta": 103.28}, "sites": [["Y", "8f", 0.0441, 0.0827, 0.8875], ["Sc", "8f", 0.1103, 0.411, 0.0815], ["Sc", "8f", 0.2253, 0.4184, 0.4185], ["Ga", "4e", 0, 0.447, 0.25], ["Ga", "8f", 0.2341, 0.1495, 0.25], ["N", "4c", 0.25, 0.25, 0], ["N", "8f", 0.0843, 0.2528, 0.5]], "relaxed_in": "r²SCAN", "before_relaxation": {"source": "a calculated one from the Open Quantum Materials Database", "space_group": "C2/c", "cell": {"a": 9.826, "b": 5.672, "c": 14.572, "beta": 103.26}, "sites": [["Y", "8f", 0.0441, 0.0827, 0.8872], ["Sc", "8f", 0.11, 0.4108, 0.081], ["Sc", "8f", 0.2257, 0.4185, 0.419], ["Ga", "4e", 0, 0.4438, 0.25], ["Ga", "8f", 0.2357, 0.151, 0.25], ["N", "4c", 0.25, 0.25, 0], ["N", "8f", 0.0843, 0.2529, 0.5]]}}, "notes_on_the_results": {"notes": ["DFT reaches this structure both by itself and after a learned potential has taken the relaxation's first steps. No distortion of lower symmetry was looked for, except any that an order of spins or orbitals brings, so the crystal may be unstable against one.", "Through its 3 N, Y shares edges with 1 Y and 2 Sc, and corners with 1 Y (Y–N–Y 180°) and 8 Sc. Through its 3 N, each Sc shares edges with 1 Y and 2 Sc, and corners with 4 Y and 5 Sc (Sc–N–Sc 94 to 180°). That count leaves out Ga.", "The formation energy is relative to hcp Y (ferromagnetic in r²SCAN, unlike the real metal; the moments lower that metal by about 40 meV per Y atom), hcp Sc (ferromagnetic in r²SCAN, unlike the real metal; the moments lower that metal by about 40 meV per Sc atom), α-Ga and N₂ molecules.", "No lower state came from starting with parallel spins."]}, "run_times": {"relaxation_and_ground_state": ["The learned potential PET-MAD, first guess at the structure, which DFT may not use (24 atoms): 11 s on 4 vCPUs (Intel Xeon).", "r²SCAN single point, 6 runs (24 atoms): from 5 s (100 k-points, light settings) to 43 s (243 k-points) on 16 vCPUs, summing to 2.4 min.", "r²SCAN relaxation, 2 runs (24 atoms): 7 s (50 k-points, 3 steps) and 14 s (120 k-points, 6 steps) on 16 vCPUs (AMD EPYC).", "r²SCAN single point with band energies (24 atoms, 120 k-points, bands at 164 k-points): 71 s on 16 vCPUs (Intel Xeon).", "Together these used 63 vCPU-minutes."]}}